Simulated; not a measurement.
{"formula": "LaAg2In3", "space_group": "Immm", "property": "plasma frequency and Fermi velocity", "method": {"name": "r²SCAN", "program": "The DFT code and BoltzTraP2 26.3.1", "known_error": "In our tests on 28 metals, its plasma frequencies missed the measured ones by 13% in the median and were mostly too high, most of all in the magnets Fe and FeSn, at 1.7 and 2.6 times the measured."}, "notes": ["BoltzTraP2 interpolated the bands from 903 irreducible k-points. The sums over the Fermi surface are at 300 K, without spin–orbit coupling. The plasma frequency is Drude's, unscreened. All electrons are taken to have one mean free path λ, which isn't calculated. Correlations that make electrons heavier are left out."], "values": {"plasma_frequency_eV": 3.19, "rms_fermi_velocity_1e5_m_per_s": 4.69, "resistivity_times_mean_free_path_1e-16_ohm_m2": 25.3, "lowest_plasma_frequency_eV": 2.76, "highest_plasma_frequency_eV": 3.86, "resistivity_times_mean_free_path_along_best_axis_1e-16_ohm_m2": 18.3, "resistivity_times_mean_free_path_along_worst_axis_1e-16_ohm_m2": 31.8}, "structure": {"cell": {"a": 4.723, "b": 8.355, "c": 14.851}, "sites": [["La", "4i", 0, 0, 0.3685], ["Ag", "4g", 0, 0.3374, 0], ["Ag", "4j", 0.5, 0, 0.1933], ["In", "4h", 0, 0.3361, 0.5], ["In", "8l", 0, 0.2001, 0.171]], "relaxed_in": "r²SCAN", "starting_structure": "a calculated one from the Alexandria database"}, "ground_state": {"method": "r²SCAN", "program": "dft", "energy_above_hull_meV_per_atom": 55, "magnetic_order": "none"}, "notes_on_the_results": {"notes": ["The plasma frequency is 3.86 eV along a, 2.82 along c and 2.76 along b, with a root mean square of 3.19. On their own k-mesh, these sums have 0.43 states per eV and atom at the Fermi level.", "The resistivity times λ is 18.3 × 10⁻¹⁶ Ω m² along a, 30.6 along b and 31.8 along c, with a harmonic mean of 25.3."]}, "run_times": {"this_property": ["r²SCAN single point with band energies, 7 runs (12 atoms, 192 k-points): from 9 s (bands at 51 k-points) to 53 s (bands at 903 k-points) on 16 vCPUs, summing to 2.9 min.", "BoltzTraP2, band interpolation and Boltzmann transport, 4 runs (12 atoms, 6 bands): from 4 s (51 irreducible k-points) to 10 s (903 irreducible k-points) on 4 vCPUs (AMD EPYC), summing to 26 s.", "Together these used 48 vCPU-minutes."]}}